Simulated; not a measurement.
{"property": "core-level binding energies and their shifts (XPS)", "surface": "bare Mo(110)", "species": "HNEtMe (ethylmethylamine), adsorbed whole. Its N is bonded to 1 Mo of the surface.", "structure_from": "r²SCAN+rVV10 in our DFT code relaxed it, after a search with a learned potential. It's the lowest structure found in which the adsorbate stays whole, and its reactions, which may lead lower, weren't searched for. In that functional it lies at -1.46 eV from the clean slab and the free adsorbate.", "series": ["Core levels after adsorption of the secondary amines on bare Mo(110), changing the alkyl groups", "Core levels after adsorption of HNEtMe on the close-packed faces of bare metals, changing the metal", "Core levels after adsorption of HNEtMe on the metals, nitrides and oxides that meet in selective deposition, changing the surface"], "slab": "The slab was cut from the bulk crystal, with 4 atomic layers. The lowest 2 are held at the bulk's places. Here its cell has 64 Mo, 3 C, N and 9 H in all, on 1.12 nm², which makes 0.89 of the added species per nm².", "definition": "A binding energy is the energy that takes one electron out of that atom's core shell, with the other electrons relaxed and the nuclei held, as in the main line of an X-ray photoelectron spectrum (XPS). It counts from the Fermi level. For a shift from a gas, the clean face's work function is added. A shift is this line less the other, so that a positive one is a higher binding energy. Its initial-state part is the change in the depth of the shell's Kohn–Sham level without a hole, and its final-state part is the rest, which is negative where the hole is better screened. Satellites, multiplets and vibrations are left out.", "method": "Plane-wave PAW DFT in VASP 6.6.1, in r²SCAN, RPBE and PBEsol, all on that one structure, with a cutoff of 450 eV, real-space projectors, Gaussian smearing of 0.15 eV, a Γ-centred 3×3 mesh, and the Coulomb kernel cut off across the vacuum. The PAW files are Mo_sv, C, N_GW and H. Each energy is the difference of two self-consistent total energies, with and without the hole (ΔSCF). The hole is spherical and has no spin, and the rest of the core is frozen. The runs have no spin. The electron goes to the Fermi level. Our own classical correction, for a charge and its mirror image with the calculated dipole, takes out the repulsion of the hole's periodic images. Charges are Bader's, from critic2, and count the hole's own. They're only a rough guide to a shift, since a hole makes its atom's basin swell, and the border between two atoms of one element moves easily. So a species' gain of Bader electrons overstates what the hole draws from the slab, most of all where its atom is bonded to the surface. A bond here is a distance within about 0.4 Å of the sum of two covalent radii.", "scale": "The calculation gives only differences, so each functional is made to match one measured line of each element, which no shift depends on: N 1s at 405.52 eV in NH3 gas (as given by Jana and Herbert, 2023); C 1s at 290.84 eV in CH4 gas (as given by Wang and Chong, 2025); Mo 3d5/2 at 227.9 eV from the Fermi level in molybdenum (as given by the X-Ray Data Booklet).", "known_errors": "Our lab check was on faces of metals, clean and with atoms or small molecules. r²SCAN missed 19 measured shifts of the substrate's own top atoms by 0.07 eV on average, or 20% of their mean size (RPBE by 0.06 eV and PBEsol by 0.06 eV), and by 0.1 at most, and had the right sign in 15 of the 15 of 0.2 eV or more. It missed 34 binding energies by 0.20 eV on average, or 0.05% (RPBE by 0.26 eV and PBEsol by 0.27 eV), and by 0.7 at most. In a change of those from one species or surface to another it missed by 0.29 eV, or 23% of the changes' mean size. That met our own marks. It had no case like this one, with such a species on this sort of substrate, so these values' errors may be larger. On the molecules by which we chose the PAW files, r²SCAN's shifts differed on average from those of all-electron PySCF, whose whole core relaxes, by 0.04 eV for N (1%; 8 molecules; 0.02 eV in the final-state part alone), 0.05 eV for C (1%; 10 molecules; 0.03 eV in the final-state part alone) and 0.17 eV for Mo (3%; 4 molecules; 0.04 eV in the final-state part alone). In tests on Al, Cu or Ru, a line moved by 0.02 eV on average and 0.07 at most with the holes twice as far apart, at the same coverage (6 holes, in PBEsol); by 0.01 eV on average and 0.02 at most with a finer k-mesh (6 holes, in PBEsol); by 0.04 eV on average and 0.14 at most with a cutoff of 600 eV and exact projectors (6 holes, in r²SCAN). At the top of a tall species the holes' distance moved one by 0.11 eV. No thicker slab of a metal was tested. No shift of a surface species from a free molecule was checked against measurements, and such a one also has the error of the face's vacuum level. The lines are for this coverage, and include the field of the species in the other cells. In three PBEsol tests outside metals, a quarter of the coverage moved a line by 0.14 to 0.37 eV, or 14 to 27% of the species' change to the vacuum level. A line also depends on its structure: bonds 0.02 Å shorter moved one molecule's Hf 4f by 0.22 eV.", "substrate": {"about": "Its own lines are of a hole in a supercell of 64 atoms of the bulk crystal, at the slab's calculated lattice. The scales' crystals have lattices of their own, so even a pure metal's line can differ a little from the one that sets its scale.", "binding_energy_eV": {"Mo 3d5/2": {"r²SCAN": 227.9, "RPBE": 227.9, "PBEsol": 227.9}}, "clean_face's_work_function_eV": {"r²SCAN": 4.63, "RPBE": 4.45, "PBEsol": 4.74}, "work_function_with_the_species_in_r²SCAN_eV": 3.64}, "lines": [{"line": "N 1s", "atom": "N1", "which_is": "N in HNEtMe, bonded to H and 2 C, and to Mo of the surface", "atoms_like_it_with_itself": 1, "bond_lengths_ang": {"H": [1.02], "C": [1.47, 1.49], "surface Mo": [2.34]}, "height_over_the_clean_face's_outermost_heavy_atom_ang": 2.5, "binding_energy_eV": {"r²SCAN": 399.9, "RPBE": 399.91, "PBEsol": 399.95}, "shifts": [{"from": "free HNEtMe's N bonded to H and 2 C", "eV": {"r²SCAN": -0.1, "RPBE": -0.26, "PBEsol": -0.06}, "initial-state_part_in_r²SCAN_eV": 2.79, "final-state_part_in_r²SCAN_eV": -2.89}], "in_r²SCAN": {"bader_charge_without_and_with_the_hole_e": [-1.19, -1.24], "species'_gain_of_bader_electrons_with_the_hole": 0.44, "correction_for_the_hole's_images_already_included_eV": -0.03}}, {"line": "C 1s", "atom": "C2", "which_is": "C in HNEtMe, bonded to 3 H and N", "atoms_like_it_with_itself": 1, "bond_lengths_ang": {"H": [1.09, 1.09, 1.1], "N": [1.47]}, "height_over_the_clean_face's_outermost_heavy_atom_ang": 3.2, "binding_energy_eV": {"r²SCAN": 285.86, "RPBE": 285.81, "PBEsol": 285.73}, "shifts": [{"from": "free HNEtMe's C bonded to 3 H and N", "eV": {"r²SCAN": -0.82, "RPBE": -1.0, "PBEsol": -0.85}, "initial-state_part_in_r²SCAN_eV": 1.65, "final-state_part_in_r²SCAN_eV": -2.47}], "in_r²SCAN": {"bader_charge_without_and_with_the_hole_e": [0.31, -0.82], "species'_gain_of_bader_electrons_with_the_hole": 0.4, "correction_for_the_hole's_images_already_included_eV": -0.04}}, {"line": "C 1s", "atom": "C3", "which_is": "C in HNEtMe, bonded to 2 H, N and C", "atoms_like_it_with_itself": 1, "bond_lengths_ang": {"H": [1.1, 1.1], "N": [1.49], "C": [1.51]}, "height_over_the_clean_face's_outermost_heavy_atom_ang": 3.2, "binding_energy_eV": {"r²SCAN": 286.06, "RPBE": 286.01, "PBEsol": 285.96}, "shifts": [{"from": "free HNEtMe's C bonded to 2 H, N and C", "eV": {"r²SCAN": -0.63, "RPBE": -0.81, "PBEsol": -0.66}, "initial-state_part_in_r²SCAN_eV": 1.75, "final-state_part_in_r²SCAN_eV": -2.38}], "in_r²SCAN": {"bader_charge_without_and_with_the_hole_e": [0.36, -0.78], "species'_gain_of_bader_electrons_with_the_hole": 0.4, "correction_for_the_hole's_images_already_included_eV": -0.05}}, {"line": "C 1s", "atom": "C4", "which_is": "C in HNEtMe, bonded to 3 H and C", "atoms_like_it_with_itself": 1, "bond_lengths_ang": {"H": [1.09, 1.09, 1.1], "C": [1.51]}, "height_over_the_clean_face's_outermost_heavy_atom_ang": 3.4, "binding_energy_eV": {"r²SCAN": 285.02, "RPBE": 285.0, "PBEsol": 284.91}, "shifts": [{"from": "free HNEtMe's C bonded to 3 H and C", "eV": {"r²SCAN": -0.94, "RPBE": -1.12, "PBEsol": -0.98}, "initial-state_part_in_r²SCAN_eV": 1.47, "final-state_part_in_r²SCAN_eV": -2.41}], "in_r²SCAN": {"bader_charge_without_and_with_the_hole_e": [0.02, -1.12], "species'_gain_of_bader_electrons_with_the_hole": 0.37, "correction_for_the_hole's_images_already_included_eV": -0.07}}, {"line": "Mo 3d5/2", "atom": "Mo5", "which_is": "surface Mo bonded to 10 Mo, and to N of the species", "atoms_like_it_with_itself": 1, "bond_lengths_ang": {"Mo": "2.72 to 3.17", "species N": [2.34]}, "height_over_the_clean_face's_outermost_heavy_atom_ang": 0.1, "binding_energy_eV": {"r²SCAN": 227.84, "RPBE": 227.8, "PBEsol": 227.81}, "shifts": [{"from": "the substrate's own line", "eV": {"r²SCAN": -0.06, "RPBE": -0.09, "PBEsol": -0.08}, "initial-state_part_in_r²SCAN_eV": 0.1, "final-state_part_in_r²SCAN_eV": -0.16}], "in_r²SCAN": {"bader_charge_without_and_with_the_hole_e": [0.2, -0.24], "correction_for_the_hole's_images_already_included_eV": 0.0}}], "agreement_of_the_functionals": {"shifts_whose_sign_they_agree_on": 3, "shifts_whose_sign_they_disagree_on": 0, "other_shifts_within_0.1_eV_of_zero_in_one_or_more": 2, "their_mean_span": "0.15 eV, or 30% of the shifts' mean size"}, "clean_face's_top_atoms'_binding_energies_in_r²SCAN_eV": ["Mo bonded to 10 Mo, 0.0 Å deep: 227.71", "Mo bonded to 14 Mo, 2.1 Å deep: 228.03"], "structure": {"about": "In Å, with z along the outward normal. The atoms with lines are numbered, and the rest of the species and the slab's nearest atoms follow.", "cell_ang": [[10.891, 0.0, 0.0], [-3.63, 10.268, 0.0], [0.0, 0.0, 21.0]], "atoms": ["N1 0.00 0.00 0.00", "C2 0.15 -1.30 0.68", "C3 -0.91 0.91 0.75", "C4 -2.30 0.34 0.94", "Mo5 -0.12 -0.03 -2.33", "H -2.96 1.12 1.33", "H -2.31 -0.50 1.63", "H -2.73 0.00 -0.01", "H -0.95 1.85 0.19", "H -0.46 1.13 1.73", "H 0.92 0.45 0.01", "H -0.75 -1.90 0.54", "H 1.00 -1.83 0.24", "H 0.33 -1.16 1.75", "Mo -2.84 -0.03 -2.48", "Mo -1.02 2.55 -2.48", "Mo 0.80 -2.60 -2.48", "Mo 2.63 -0.01 -2.50", "Mo -1.02 -1.31 -4.61", "Mo 0.79 1.26 -4.61", "Mo -1.91 1.25 -4.59", "Mo 1.68 -1.30 -4.60", "Mo 1.72 2.55 -2.48", "Mo -1.94 -2.61 -2.49"]}, "run_times": ["the ground state of a slab in VASP, in PBEsol and then RPBE and then r²SCAN (77 atoms): 2,534 s on 16 vCPUs (AMD EPYC).", "a core hole of a slab in VASP, in PBEsol and then RPBE and then r²SCAN, 5 runs (77 atoms): 2,661 to 4,291 s each on 16 vCPUs (AMD EPYC, Intel Xeon)."]}